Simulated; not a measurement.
{"material": "amorphous Hf₅₈Al₄₂ oxide", "nominal_atomic_percent": {"Al": 15.05, "Hf": 20.79, "O": 64.16}, "how_its_cells_were_made": "The learned potential PET-MAD-S 1.6 cooled 6 melts of about 101 atoms (starting temperature 4000 to 4400 K) at 87 to 97 K/ps, with its pressure corrected to DFT's, to 45% of their starting temperature, and then to 300 K in a few ps. VASP, in r²SCAN+rVV10 without spin, then relaxed each glass's atoms and volume at 0 K. Springs kept the hot anions from pairing. So fast a quench leaves more disorder than a real glass has, and the composition may really crystallise or unmix.", "cell": "Number 5 of 6. One cell's values scatter about the glass's.", "atoms_in_the_cell": {"Al": 16, "Hf": 21, "O": 66}, "structure": {"method": "A learned potential's quench, last relaxed in r²SCAN+rVV10 by our DFT code.", "cubic_cell_side_angstrom": 10.536, "positions_angstrom": {"Al": [[7.87, 9.1, 7.42], [4.33, 2.19, 8.56], [8.52, 1.17, 2.75], [3.16, 2.09, 0.81], [0.13, 2.84, 0.69], [4.52, 5.16, 8.17], [1.31, 2.04, 8.54], [0.18, 9.88, 7.02], [9.15, 0.69, 9.72], [1.78, 8.46, 4.11], [7.7, 3.16, 10.18], [3.57, 7.25, 9.39], [10.01, 2.36, 4.64], [6.1, 1.06, 0.79], [3.72, 6.06, 4.47], [7.89, 8.9, 0.67]], "Hf": [[9.4, 4.11, 7.18], [2.41, 3.52, 3.53], [5.06, 4.79, 0.53], [4.94, 3.07, 5.71], [7.4, 6.5, 9.07], [2.5, 0.73, 5.59], [9.99, 5.58, 4.14], [7.48, 1.49, 7.07], [7.14, 3.92, 2.75], [0.99, 5.62, 8.65], [1.8, 6.18, 1.39], [5.52, 9.58, 9.18], [0.64, 8.86, 10.44], [3.6, 9.38, 1.67], [4.99, 8.42, 6.01], [9.34, 5.67, 0.84], [6.68, 7.41, 2.94], [9.29, 8.85, 4.23], [6.99, 5.79, 5.78], [0.88, 0.44, 2.63], [5.48, 0.23, 3.99]], "O": [[2.7, 10.16, 3.49], [3.44, 4.39, 5.07], [0.85, 4.63, 0.01], [8.1, 7.12, 4.48], [9.87, 1.31, 1.64], [8.65, 4.7, 5.36], [7.46, 8.58, 9.13], [6.28, 2.99, 1.05], [0.75, 3.64, 8.04], [0.08, 1.71, 9.79], [8.81, 0.17, 8.05], [7.7, 1.38, 10.43], [9.45, 6.11, 9.37], [4.31, 8.4, 7.92], [8.1, 8.9, 2.51], [5.2, 8.83, 2.72], [9.06, 3.61, 0.73], [9.35, 9.71, 0.11], [4.31, 0.85, 1.48], [7.71, 5.22, 7.58], [2.41, 7.9, 2.34], [9.24, 9.08, 6.28], [6.8, 0.97, 2.54], [0.3, 7.32, 4.43], [4.22, 10.2, 5.6], [8.7, 2.81, 3.44], [5.83, 2.51, 7.5], [1.26, 9.58, 5.57], [0.53, 3.91, 4.62], [3.73, 3.59, 1.59], [8.37, 5.5, 2.7], [5.32, 6.36, 9.24], [1.76, 7.25, 9.88], [10.53, 5.8, 6.98], [6.51, 9.28, 4.79], [6.25, 4.12, 4.47], [2.72, 5.51, 3.11], [9.18, 2.29, 6.18], [6.39, 1.53, 5.23], [3.17, 7.63, 5.06], [1.77, 10.23, 0.88], [5.26, 4.99, 6.65], [0.53, 9.16, 8.55], [3.81, 2.0, 4.26], [4.54, 3.82, 9.28], [2.76, 1.98, 9.59], [6.84, 7.56, 6.92], [0.0, 7.27, 1.08], [1.61, 2.35, 1.71], [7.67, 7.15, 0.72], [7.12, 4.86, 10.26], [5.88, 5.61, 2.19], [3.43, 2.09, 6.96], [3.58, 6.11, 0.42], [6.42, 10.18, 7.36], [9.42, 0.47, 4.1], [1.17, 1.69, 4.28], [8.31, 2.88, 8.5], [5.44, 6.73, 4.61], [1.1, 0.91, 7.19], [0.29, 5.07, 2.35], [6.37, 9.79, 0.5], [4.0, 8.73, 10.35], [5.18, 0.97, 9.55], [2.97, 5.93, 8.17], [0.31, 9.18, 2.99]]}}, "density": {"method": "The volume that VASP's r²SCAN+rVV10 gave after the learned potential's quench.", "known_error": "It was 4% from the measured density (root mean square) in 45 oxide glasses and dense films.", "g_per_cm3": 7.43}, "thermal_conductivity": {"method": "Calculated by the harmonic theory of Allen and Feldman, in r²SCAN+rVV10 without spin, by our plane-wave PAW DFT code. That relaxed the cell's atoms again at its volume, to 0.003 eV/Å, and found its force constants by perturbation theory, at 500 eV and Γ. They were interpolated to 4×4×4 wavevectors, with the long-ranged forces of the Born charges. A mode's diffusivity sums its couplings to the others by the heat flux, and we gave that sum's delta function a Gaussian's standard deviation of 1.3 meV, which is four spacings of the lower half of the modes. The modes have Bose–Einstein statistics, and the structure is frozen at every temperature. Anharmonicity, the long free paths of sound waves, any electrons' heat and a film's interfaces are left out.", "known_error": "It usually reads low, and it failed its check on films. For about 55 bulk oxide glasses at room temperature, it gave a median 0.8 of the measured value, and 0.65 to 1.1 for eight in ten. About a quarter of those were measured as diffusivities, which we multiplied by our own heat capacities. For 19 oxide and nitride films the median was 0.8 too, but that range was 0.5 to 1.6, and it predicted the changes between one laboratory's films no better than assuming none. In–Zn and In–Ga–Zn oxides read 0.45 to 0.75, and no oxide of Hf or Zr could be checked. Other temperatures are nearly unchecked, and the cold values can be much lower still, as Si₃N₄'s was at 100 K.", "at_300_k_w_per_m_k": 0.924, "along_x_y_and_z_at_300_k_w_per_m_k": [0.956, 0.928, 0.887], "by_temperature_w_per_m_k": {"100 K": 0.395, "150 K": 0.578, "200 K": 0.727, "250 K": 0.84, "300 K": 0.924, "400 K": 1.03, "500 K": 1.09, "600 K": 1.13}}, "dielectric_response": {"method": "Perturbation theory in r²SCAN+rVV10 by our DFT code, on a shifted 2×2×2 mesh, with the ions' part from the harmonic modes at Γ. One soft mode can dominate that part in a cell.", "known_error": "These weren't themselves checked against measurements. In 356 oxide cells both constants were a median 2% above those of a method in VASP, whose static constant erred by about 25% against measured oxides. That one was 1.6 to 1.8 times too high for five of nine films with much La or Zr, and only 0.4 to 0.6 of the four highest measured constants, those of Nb₂O₅, SrTa₂O₆, LaLuO₃ and a bismuth borate.", "electronic_dielectric_constant": 3.86, "static_dielectric_constant": 17.0, "mean_born_charges_e": {"Al": 3.04, "Hf": 4.79, "O": -2.26}}, "run_times": ["r²SCAN+rVV10 relaxation, perturbation theory with a field and Allen–Feldman sums in our DFT code (103 atoms): 681 s on 16 vCPUs (AMD EPYC)."]}